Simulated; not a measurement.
{"formula": "RhInSn3", "space_group": "C2/m", "property": "relaxed structure and formation energy", "method": {"name": "r²SCAN", "program": "dft", "known_error": "On alloys and other crystals with few anions or none in our tests, it missed measured formation enthalpies by 0.05 eV per atom and volumes by 1.5% on average. Its competing phases and elements may have used any of our builds. Put on one zero, their energies agreed within 0.13 meV per atom in nine of ten, but about one magnetic run in fifty ended in another state."}, "notes": ["A learned potential took the relaxation's first steps, and DFT finished it. No distortion of lower symmetry was looked for, except any that an order of spins or orbitals brings, so the crystal may be unstable against one.", "The values with spin–orbit coupling rest on a further run, with no atom moved. All the others leave it out.", "The hull is built from a list of measured and predicted phases of these elements, in the same method. Most of those were relaxed by a learned potential and then loosely by DFT, which in a few left the potential's cell as it was.", "In our tests the cohesive energies of 22 transition metals missed by 0.4 eV per atom on average, and a compound carries its elements' errors in proportion.", "The states at the Fermi level are averaged over about 0.1 eV.", "A label such as Sn1 counts that element's sites, in the structure's order.", "The formation energy is relative to fcc Rh, tetragonal In and grey Sn.", "Our list of phases has no other structure of this formula, so none was compared.", "r²SCAN puts grey tin, the reference for Sn, about 0.1 eV per atom too far below white tin, the metal (against the real difference in Mehl et al., arXiv:2010.07168). So a metal's formation energy can be about 0.1 eV too high for each Sn atom, as our fit to measured intermetallics also finds, with a wide scatter. That changes its energy above the hull only where elemental Sn is a competing phase."], "structure": {"cell": {"a": 10.602, "b": 8.454, "c": 6.581, "beta": 126.77}, "sites": [["Rh", "4i", 0.2424, 0, 0.3724], ["In", "4i", 0.4466, 0, 0.2321], ["Sn", "4i", 0.0658, 0, 0.84], ["Sn", "8j", 0.2276, 0.3071, 0.2577]], "relaxed_in": "r²SCAN", "before_relaxation": {"source": "a calculated one from the Alexandria database", "space_group": "C2/m", "cell": {"a": 10.759, "b": 8.494, "c": 6.633, "beta": 127.07}, "sites": [["Rh", "4i", 0.2433, 0, 0.3734], ["In", "4i", 0.4468, 0, 0.2314], ["Sn", "4i", 0.0621, 0, 0.8355], ["Sn", "8j", 0.2324, 0.3066, 0.2601]]}}, "values": {"formation_energy_eV_per_atom": -0.176, "energy_above_hull_meV_per_atom": 125, "cohesive_energy_eV_per_atom": 3.7, "band_gap_eV": 0.0, "states_at_fermi_level_per_eV_per_atom": 0.33, "unenhanced_sommerfeld_coefficient_mJ_per_K2_per_mol_of_atoms": 0.78, "density_g_per_cm3": 8.07, "volume_Å3_per_atom": 23.63, "magnetic_order": "none", "formation_energy_with_spin_orbit_eV_per_atom": -0.172, "band_gap_with_spin_orbit_eV": 0.0, "states_at_fermi_level_with_spin_orbit_per_eV_per_atom": 0.33, "dimensions_of_bonding": 3, "is_polar": false, "nearest_neighbours_Å": {"Rh–Sn": 2.68, "Rh–In": 2.72}, "neighbours": {"Rh": "6 Sn (3 at 2.68, 2 at 2.79 and 1 at 2.82 Å) and 2 In at 2.72 and 2.82 Å", "In": "2 Rh at 2.72 and 2.82 Å, 1 In at 2.99 Å and 5 Sn (2 at 3.05, 1 at 3.24 and 2 at 3.31 Å)", "Sn1": "2 Rh at 2.68 and 2.82 Å, 5 Sn (2 at 3.09, 1 at 3.15 and 2 at 3.41 Å) and 1 In at 3.24 Å", "Sn2": "2 Rh at 2.68 and 2.79 Å, 2 In at 3.05 and 3.31 Å and 4 Sn (2 at 3.09, 1 at 3.26 and 1 at 3.41 Å)"}, "lowest_mixture_of_other_formulas": [{"formula": "Rh3In3Sn4", "space_group": "Im-3m", "share_of_atoms": 0.667, "formation_energy_eV_per_atom": -0.452, "structure_is_from": "our own calculations"}, {"formula": "Sn", "share_of_atoms": 0.333}], "energy_above_that_mixture_meV_per_atom": 125}, "notes_on_the_results": {"notes": ["No lower state came from starting with parallel or opposed spins."]}, "run_times": {"relaxation_and_ground_state": ["The learned potential PET-MAD, first guess at the structure, which DFT may not use (10 atoms): 13 s on 4 vCPUs (AMD EPYC).", "r²SCAN single point, 4 runs (10 atoms): from 20 s (144 k-points, light settings) to 28 s (150 k-points, light settings) on 4 vCPUs (Intel Xeon), summing to 91 s.", "r²SCAN single point, 8 runs: from 9 s (10 atoms, 150 k-points, spin-polarised, light settings) to 28 s (20 atoms, 75 k-points, spin-polarised, light settings) on 16 vCPUs, summing to 2.2 min.", "r²SCAN relaxation, 2 runs (10 atoms): 17 s (180 k-points, 6 steps) and 28 s (360 k-points, 4 steps) on 16 vCPUs (Intel Xeon).", "r²SCAN single point with band energies (10 atoms, 192 k-points, bands at 282 k-points): 21 s on 16 vCPUs (Intel Xeon).", "r²SCAN single point with density of states (10 atoms, 105 k-points, 840-point k-mesh for the density of states): 18 s on 16 vCPUs (Intel Xeon).", "r²SCAN+SOC single point with density of states (10 atoms, 105 k-points, 840-point k-mesh for the density of states): 34 s on 16 vCPUs (AMD EPYC).", "Together these used 74 vCPU-minutes."]}}